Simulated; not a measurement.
{"formula": "YbP5", "space_group": "P2_1/m", "property": "relaxed structure and formation energy", "method": {"name": "r²SCAN", "program": "our DFT code", "known_error": "On compounds other than oxides and halides in our tests, it missed measured formation enthalpies by 0.06 eV per atom and volumes by 1.6% on average."}, "notes": ["The values with spin–orbit coupling rest on a further run, with no atom moved and the spins started along c. All the others leave it out. In our tests on six compounds, our DFT code and VASP differed by 0.01 eV per atom on average in the coupling's effect on the formation energy.", "The hull is built from a list of measured and predicted phases of these elements, in the same method. Most of those were relaxed by a learned potential and then loosely by DFT, which in a few left the potential's cell as it was.", "The states at the Fermi level are averaged over about 0.1 eV.", "A label such as P1 counts that element's sites, in the structure's order.", "The formation energy is relative to fcc Yb and black P (measured enthalpies usually start from red P or else from white P, which lies higher).", "The relaxed crystal is itself among the listed phases, one from the Materials Project.", "r²SCAN binds trivalent Yb too weakly, by about 0.6 eV for each Yb atom beyond its usual error, and divalent YbCl₂ by 0.4, in our tests against measurement. It also puts Yb's filled 4f levels too high, which narrows the gap of a compound of divalent Yb or closes it.", "r²SCAN can give a metal moments that are too large, or that the real one lacks, and can choose the wrong order."], "structure": {"cell": {"a": 4.922, "b": 9.447, "c": 5.355, "beta": 103.96}, "sites": [["Yb", "2e", 0.0208, 0.25, 0.3636], ["P", "2e", 0.2751, 0.25, 0.9135], ["P", "4f", 0.2969, 0.5428, 0.4032], ["P", "4f", 0.3846, 0.5943, 0.0336]], "relaxed_in": "r²SCAN", "before_relaxation": {"source": "a calculated one from the Materials Project", "space_group": "P2_1/m", "cell": {"a": 4.715, "b": 9.671, "c": 5.486, "beta": 105.68}, "sites": [["Yb", "2e", 0.0702, 0.25, 0.3804], ["P", "2e", 0.2765, 0.25, 0.9251], ["P", "4f", 0.3091, 0.5599, 0.409], ["P", "4f", 0.3725, 0.5926, 0.0261]]}}, "values": {"formation_energy_eV_per_atom": -0.53, "energy_above_hull_meV_per_atom": 13, "cohesive_energy_eV_per_atom": 3.69, "band_gap_eV": 0.0, "states_at_fermi_level_per_eV_per_atom": 0.72, "unenhanced_sommerfeld_coefficient_mJ_per_K2_per_mol_of_atoms": 1.69, "density_g_per_cm3": 4.51, "volume_Å3_per_atom": 20.13, "magnetic_order": "antiferromagnetic", "kind_of_order_is_decided_in_this_method": true, "net_moment_μB_per_formula_unit": 0.0, "formation_energy_with_spin_orbit_eV_per_atom": -0.54, "band_gap_with_spin_orbit_eV": 0.0, "states_at_fermi_level_with_spin_orbit_per_eV_per_atom": 0.82, "dimensions_of_bonding": 3, "is_polar": false, "nearest_neighbours_Å": {"P–P": 2.17, "Yb–P": 2.91}, "neighbours": {"Yb": "8 P at 2.91 to 3.07 Å [3 more P at 3.83 to 3.87 Å]", "P1": "2 P at 2.20 Å (84° apart) and 2 Yb at 2.91 and 2.97 Å", "P2": "2 P at 2.17 and 2.18 Å (99° apart) and 2 Yb at 2.96 and 3.07 Å", "P3": "3 P (1 at 2.18, 1 at 2.19 and 1 at 2.20 Å) and 1 Yb at 2.94 Å"}, "lowest_mixture_of_other_formulas": [{"formula": "YbP7", "space_group": "P2_1/c", "share_of_atoms": 0.667, "formation_energy_eV_per_atom": -0.414, "structure_is_by_analogy": true}, {"formula": "YbP3", "space_group": "P-1", "share_of_atoms": 0.333, "formation_energy_eV_per_atom": -0.8, "structure_is_by_analogy": true}], "energy_above_that_mixture_meV_per_atom": 13}, "notes_on_the_results": {"notes": ["DFT reaches this structure both by itself and after a learned potential has taken the relaxation's first steps. No distortion of lower symmetry was looked for, except any that an order of spins or orbitals brings, so the crystal may be unstable against one.", "Through its 8 P, Yb shares edges with 2 Yb, and corners with 2 Yb.", "Another structure of this formula, one from the Materials Project in space group P2_1, lies 13 meV per atom below the crystal. That structure has a formation energy of −0.543 eV per atom and 20.0 Å³ per atom, and is listed with 24 atoms in its primitive cell. On its own mesh of k-points, that structure's gap is zero in r²SCAN (a full calculation may find another magnetic order, and a gap that differs by about 1 eV)."]}, "run_times": {"relaxation_and_ground_state": ["Our DFT code, r²SCAN single point, 3 runs (12 atoms): from 25 s (144 k-points, light settings) to 92 s (40 k-points, spin-polarised) on 4 vCPUs (AMD EPYC), summing to 2.8 min.", "Our DFT code, r²SCAN single point, 22 runs (spin-polarised): from 19 s (12 atoms, 144 k-points, light settings) to 4.2 min (24 atoms, 72 k-points, light settings) on 16 vCPUs (AMD EPYC), summing to 24 min.", "Our DFT code, r²SCAN relaxation, 3 runs: from 30 s (12 atoms, 60 k-points, 7 steps) to 3.4 min (24 atoms, 90 k-points, spin-polarised, 7 steps) on 16 vCPUs (AMD EPYC), summing to 6.3 min.", "Our DFT code, r²SCAN single point with band energies (24 atoms, 192 k-points, bands at 176 k-points, spin-polarised): 2.7 min on 16 vCPUs (AMD EPYC).", "Our DFT code, r²SCAN single point with density of states (24 atoms, 45 k-points, 360-point k-mesh for the density of states, spin-polarised): 57 s on 16 vCPUs (AMD EPYC).", "Our DFT code, r²SCAN+SOC single point with density of states (24 atoms, 45 k-points, 360-point k-mesh for the density of states): 28 min on 16 vCPUs (AMD EPYC).", "Together these used 17 vCPU-hours."]}}